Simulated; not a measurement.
{"material": "In₀.₁₂₅Al₀.₈₇₅N/Al₀.₀₆₂₅Ga₀.₉₃₇₅N on GaN(0001)", "family": "junctions of wurtzite nitrides and oxides", "design": {"substrate": "GaN", "face": "0001", "first": "In0.125Al0.875N", "second": "Al0.0625Ga0.9375N"}, "junction": "In₀.₁₂₅Al₀.₈₇₅N/Al₀.₀₆₂₅Ga₀.₉₃₇₅N on GaN(0001)", "substrate": "GaN", "face": "0001", "method": "VASP. Each layer is strained to the substrate's lattice and relaxed in r²SCAN+rVV10. Its band edges are HSE06's, plus the shift that spin–orbit coupling gives the valence edge in r²SCAN. A superlattice of the two, relaxed in r²SCAN, lines them up. An alloy's conduction edge is the centre of its lowest unfolded valley.", "check_against_measurements": {"summary": "Against ten measured wurtzite junctions, all with GaN or ZnO as one side, changes in the barrier for holes were worse than predicting none. That comes from ScAlN on GaN, which missed a second-hand value (Jin et al., 2020, as quoted by Lonergan et al., 2026) by 0.79 eV. Our DFT code gives the same barrier within 0.01, and the cause is unchecked. Scandium was left out of these rules after that was seen. The other nine missed by 0.07 on average, where their measured barriers average only 0.11 and none is over 0.25, so they miss the bar too. Of four barriers for electrons, two came out at about half the measured value, and one at over twice it. Larger barriers are unchecked, and the gaps weren't scored.", "properties": {"barrier for electrons": {"bar": "missed, with only four measured junctions against the six needed, which were 0.18 eV off on barriers that average 0.33", "least_change_taken_as_resolved": "0.35 eV"}, "barrier for holes": {"bar": "missed, with an error in a change of 0.25 eV, or 0.09 without one junction with scandium, where predicting no change has 0.17 and the bar is half of that", "least_change_taken_as_resolved": "0.35 eV"}}, "failed": {"barrier for holes, counting one junction with scandium, which was then left out of the family": "an error in a change of 0.25 eV, against a bar of 0.09 and 0.17 for predicting no change"}}, "limits": "The atoms are at rest and the interfaces abrupt. Each layer is taken as coherent and uniform, whether or not it could be grown so. This method's gaps are mostly too small, by up to about 0.3 eV in cubic III–V compounds, 0.5 in cubic II–VI ones and 0.9 in ZnO, so it can close a narrow gap that is really open. On this polar face the layers' polarisation gives them fields. The barriers are the steps at the interfaces, without those. An alloy's small cell can split its top valence bands without any strain, which lifts its valence edge. The small cell also mixes the valleys, so the conduction edge can lie 0.3 eV above the cell's lowest level, and is then uncertain by about 0.1. The line-up is the mean over two cuts of the alloy's cell, of which the first is shown.", "definition": "A barrier is the step in energy that a carrier meets in passing from the first layer into the second, as the mean of the superlattice's two interfaces. For electrons it is the second layer's conduction edge less the first's, and for holes the first layer's valence edge less the second's.", "barriers_eV": {"HSE06": {"electrons": -0.576, "holes": -0.413}, "HSE06 with spin–orbit coupling": {"electrons": -0.576, "holes": -0.416}}, "alignment_as_calculated": "of type I, with both carriers in the second layer", "fields_along_0001_in_the_superlattices_layers_MV_per_cm": [3.9, -3.0], "first_layer": {"material": "In0.125Al0.875N", "cell": "one special quasirandom structure of 32 atoms", "unstrained_a_by_Vegards_law_A": 3.157, "mean_strain_in_plane_percent": 0.79, "strain_along_growth_axis_percent": -0.35, "mean_tensile_stress_in_plane_GPa": 3.5, "mean_bond_lengths_A": {"Al–N": 1.909, "In–N": 2.1}, "band_gap_eV": {"HSE06": 4.338, "HSE06 with spin–orbit coupling": 4.338}, "HSE06_valleys_above_conduction_edge_eV": {"Γ": [0.0], "U": [1.48, 1.49, 1.48], "K": [1.84], "M": [2.26, 2.24, 2.26]}, "r2SCAN_splitting_of_top_two_valence_bands_by_strain_and_the_cells_low_symmetry_eV": 0.122, "structure_before_relaxing": {"cell_A": [[6.364, 0.0, 0.0], [-3.182, 5.511, 0.0], [0.0, 0.0, 10.078]], "symbols": ["In", "N", "Al", "N", "Al", "N", "Al", "N", "Al", "N", "In", "N", "Al", "N", "Al", "N", "Al", "N", "Al", "N", "Al", "N", "Al", "N", "Al", "N", "Al", "N", "Al", "N", "Al", "N"], "positions_A": [[0.0, 1.837, 1.26], [0.0, 1.837, 3.149], [1.591, 0.919, 3.779], [1.591, 0.919, 0.63], [0.0, 1.837, 6.299], [0.0, 1.837, 8.189], [1.591, 0.919, 8.818], [1.591, 0.919, 5.669], [-1.591, 4.593, 1.26], [-1.591, 4.593, 3.149], [0.0, 3.674, 3.779], [0.0, 3.674, 0.63], [-1.591, 4.593, 6.299], [-1.591, 4.593, 8.189], [0.0, 3.674, 8.818], [0.0, 3.674, 5.669], [3.182, 1.837, 1.26], [3.182, 1.837, 3.149], [4.773, 0.919, 3.779], [4.773, 0.919, 0.63], [3.182, 1.837, 6.299], [3.182, 1.837, 8.189], [4.773, 0.919, 8.818], [4.773, 0.919, 5.669], [1.591, 4.593, 1.26], [1.591, 4.593, 3.149], [3.182, 3.674, 3.779], [3.182, 3.674, 0.63], [1.591, 4.593, 6.299], [1.591, 4.593, 8.189], [3.182, 3.674, 8.818], [3.182, 3.674, 5.669]]}, "structure_after_relaxing": {"cell_A": [[6.364, 0.0, 0.0], [-3.182, 5.511, 0.0], [0.0, 0.0, 10.091]], "symbols": ["In", "N", "Al", "N", "Al", "N", "Al", "N", "Al", "N", "In", "N", "Al", "N", "Al", "N", "Al", "N", "Al", "N", "Al", "N", "Al", "N", "Al", "N", "Al", "N", "Al", "N", "Al", "N"], "positions_A": [[-0.0, 1.823, 1.212], [-0.0, 1.698, 3.331], [1.598, 0.904, 3.81], [1.73, 0.857, 0.556], [-0.0, 1.807, 6.335], [-0.0, 1.82, 8.252], [1.617, 0.911, 8.773], [1.601, 0.899, 5.729], [-1.598, 4.612, 1.183], [-1.717, 4.679, 3.086], [0.0, 3.72, 3.814], [0.0, 3.822, 0.577], [-1.614, 4.589, 6.344], [-1.616, 4.591, 8.229], [0.0, 3.694, 8.759], [-0.0, 3.671, 5.941], [3.182, 1.826, 1.23], [3.182, 1.835, 3.18], [4.766, 0.904, 3.81], [4.634, 0.857, 0.556], [3.182, 1.84, 6.282], [3.182, 1.85, 8.177], [4.747, 0.911, 8.773], [4.763, 0.899, 5.729], [1.598, 4.612, 1.183], [1.717, 4.679, 3.086], [3.182, 3.693, 3.738], [3.182, 3.661, 0.63], [1.614, 4.589, 6.344], [1.616, 4.591, 8.229], [3.182, 3.663, 8.812], [3.182, 3.676, 5.674]]}}, "second_layer": {"material": "Al0.0625Ga0.9375N", "cell": "one special quasirandom structure of 32 atoms", "unstrained_a_by_Vegards_law_A": 3.177, "mean_strain_in_plane_percent": 0.16, "strain_along_growth_axis_percent": -0.05, "mean_tensile_stress_in_plane_GPa": 0.8, "mean_bond_lengths_A": {"Al–N": 1.897, "Ga–N": 1.948}, "band_gap_eV": {"HSE06": 3.349, "HSE06 with spin–orbit coupling": 3.346}, "HSE06_valleys_above_conduction_edge_eV": {"Γ": [0.0], "U": [2.1, 2.1, 2.1], "K": [2.98], "M": [3.01, 3.01, 3.01]}, "r2SCAN_splitting_of_top_two_valence_bands_by_strain_and_the_cells_low_symmetry_eV": 0.004, "structure_before_relaxing": {"cell_A": [[6.364, 0.0, 0.0], [-3.182, 5.511, 0.0], [0.0, 0.0, 10.326]], "symbols": ["Al", "N", "Ga", "N", "Ga", "N", "Ga", "N", "Ga", "N", "Ga", "N", "Ga", "N", "Ga", "N", "Ga", "N", "Ga", "N", "Ga", "N", "Ga", "N", "Ga", "N", "Ga", "N", "Ga", "N", "Ga", "N"], "positions_A": [[0.0, 1.837, 1.291], [0.0, 1.837, 3.227], [1.591, 0.919, 3.872], [1.591, 0.919, 0.645], [0.0, 1.837, 6.454], [0.0, 1.837, 8.39], [1.591, 0.919, 9.035], [1.591, 0.919, 5.809], [-1.591, 4.593, 1.291], [-1.591, 4.593, 3.227], [0.0, 3.674, 3.872], [0.0, 3.674, 0.645], [-1.591, 4.593, 6.454], [-1.591, 4.593, 8.39], [0.0, 3.674, 9.035], [0.0, 3.674, 5.809], [3.182, 1.837, 1.291], [3.182, 1.837, 3.227], [4.773, 0.919, 3.872], [4.773, 0.919, 0.645], [3.182, 1.837, 6.454], [3.182, 1.837, 8.39], [4.773, 0.919, 9.035], [4.773, 0.919, 5.809], [1.591, 4.593, 1.291], [1.591, 4.593, 3.227], [3.182, 3.674, 3.872], [3.182, 3.674, 0.645], [1.591, 4.593, 6.454], [1.591, 4.593, 8.39], [3.182, 3.674, 9.035], [3.182, 3.674, 5.809]]}, "structure_after_relaxing": {"cell_A": [[6.364, 0.0, 0.0], [-3.182, 5.511, 0.0], [0.0, 0.0, 10.33]], "symbols": ["Al", "N", "Ga", "N", "Ga", "N", "Ga", "N", "Ga", "N", "Ga", "N", "Ga", "N", "Ga", "N", "Ga", "N", "Ga", "N", "Ga", "N", "Ga", "N", "Ga", "N", "Ga", "N", "Ga", "N", "Ga", "N"], "positions_A": [[-0.0, 1.837, 1.282], [-0.0, 1.837, 3.179], [1.585, 0.922, 3.859], [1.556, 0.939, 0.671], [0.0, 1.837, 6.452], [-0.0, 1.837, 8.399], [1.588, 0.92, 9.043], [1.589, 0.92, 5.811], [-1.59, 4.594, 1.284], [-1.591, 4.593, 3.234], [-0.0, 3.667, 3.859], [0.0, 3.634, 0.671], [-1.589, 4.594, 6.45], [-1.588, 4.594, 8.404], [-0.0, 3.671, 9.043], [-0.0, 3.672, 5.811], [3.182, 1.836, 1.284], [3.182, 1.837, 3.234], [4.779, 0.922, 3.859], [4.808, 0.939, 0.671], [3.182, 1.835, 6.45], [3.182, 1.834, 8.404], [4.776, 0.92, 9.043], [4.775, 0.92, 5.811], [1.59, 4.594, 1.284], [1.591, 4.593, 3.234], [3.182, 3.674, 3.868], [3.182, 3.674, 0.65], [1.589, 4.594, 6.45], [1.588, 4.594, 8.404], [3.182, 3.674, 9.033], [3.182, 3.674, 5.82]]}}, "superlattice_before_relaxing": {"cell_A": [[6.364, 0.0, 0.0], [-3.182, 5.511, 0.0], [0.0, 0.0, 30.632]], "symbols": ["In", "N", "Al", "N", "Al", "N", "Al", "N", "Al", "N", "In", "N", "Al", "N", "Al", "N", "Al", "N", "Al", "N", "Al", "N", "Al", "N", "Al", "N", "Al", "N", "Al", "N", "Al", "N", "In", "N", "Al", "N", "Al", "N", "In", "N", "Al", "N", "Al", "N", "Al", "N", "Al", "N", "Al", "N", "Ga", "N", "Ga", "N", "Ga", "N", "Ga", "N", "Ga", "N", "Ga", "N", "Ga", "N", "Ga", "N", "Ga", "N", "Ga", "N", "Ga", "N", "Ga", "N", "Ga", "N", "Ga", "N", "Ga", "N", "Al", "N", "Ga", "N", "Ga", "N", "Ga", "N", "Ga", "N", "Ga", "N", "Ga", "N", "Ga", "N"], "positions_A": [[-0.0, 1.823, 1.212], [-0.0, 1.698, 3.331], [1.598, 0.904, 3.81], [1.73, 0.857, 0.556], [-0.0, 1.807, 6.335], [-0.0, 1.82, 8.252], [1.617, 0.911, 8.773], [1.601, 0.899, 5.729], [-1.598, 4.612, 1.183], [-1.717, 4.679, 3.086], [-0.0, 3.72, 3.814], [-0.0, 3.822, 0.577], [-1.614, 4.589, 6.344], [-1.616, 4.591, 8.229], [-0.0, 3.694, 8.759], [-0.0, 3.671, 5.941], [3.182, 1.826, 1.23], [3.182, 1.835, 3.18], [4.766, 0.904, 3.81], [4.634, 0.857, 0.556], [3.182, 1.84, 6.282], [3.182, 1.85, 8.177], [4.747, 0.911, 8.773], [4.763, 0.899, 5.729], [1.598, 4.612, 1.183], [1.717, 4.679, 3.086], [3.182, 3.693, 3.738], [3.182, 3.661, 0.63], [1.614, 4.589, 6.344], [1.616, 4.591, 8.229], [3.182, 3.663, 8.812], [3.182, 3.676, 5.674], [-0.0, 1.823, 11.303], [-0.0, 1.698, 13.422], [1.598, 0.904, 13.901], [1.73, 0.857, 10.647], [-1.598, 4.612, 11.274], [-1.717, 4.679, 13.177], [-0.0, 3.72, 13.905], [-0.0, 3.822, 10.668], [3.182, 1.826, 11.321], [3.182, 1.835, 13.271], [4.766, 0.904, 13.901], [4.634, 0.857, 10.647], [1.598, 4.612, 11.274], [1.717, 4.679, 13.177], [3.182, 3.693, 13.83], [3.182, 3.661, 10.722], [-0.0, 1.837, 16.418], [-0.0, 1.837, 18.315], [1.585, 0.922, 18.996], [1.556, 0.939, 15.807], [0.0, 1.837, 21.588], [-0.0, 1.837, 23.535], [1.588, 0.92, 24.18], [1.589, 0.92, 20.948], [-1.59, 4.594, 16.421], [-1.591, 4.593, 18.371], [-0.0, 3.667, 18.996], [-0.0, 3.634, 15.807], [-1.589, 4.594, 21.587], [-1.588, 4.594, 23.541], [-0.0, 3.671, 24.18], [-0.0, 3.672, 20.948], [3.182, 1.836, 16.421], [3.182, 1.837, 18.371], [4.779, 0.922, 18.996], [4.808, 0.939, 15.807], [3.182, 1.835, 21.587], [3.182, 1.834, 23.541], [4.776, 0.92, 24.18], [4.775, 0.92, 20.948], [1.59, 4.594, 16.421], [1.591, 4.593, 18.371], [3.182, 3.674, 19.005], [3.182, 3.674, 15.787], [1.589, 4.594, 21.587], [1.588, 4.594, 23.541], [3.182, 3.674, 24.17], [3.182, 3.674, 20.957], [-0.0, 1.837, 26.749], [-0.0, 1.837, 28.646], [1.585, 0.922, 29.326], [1.556, 0.939, 26.138], [-1.59, 4.594, 26.751], [-1.591, 4.593, 28.701], [-0.0, 3.667, 29.326], [-0.0, 3.634, 26.138], [3.182, 1.836, 26.751], [3.182, 1.837, 28.701], [4.779, 0.922, 29.326], [4.808, 0.939, 26.138], [1.59, 4.594, 26.751], [1.591, 4.593, 28.701], [3.182, 3.674, 29.335], [3.182, 3.674, 26.117]]}, "superlattice_after_relaxing": {"cell_A": [[6.364, 0.0, 0.0], [-3.182, 5.511, 0.0], [0.0, 0.0, 30.632]], "symbols": ["In", "N", "Al", "N", "Al", "N", "Al", "N", "Al", "N", "In", "N", "Al", "N", "Al", "N", "Al", "N", "Al", "N", "Al", "N", "Al", "N", "Al", "N", "Al", "N", "Al", "N", "Al", "N", "In", "N", "Al", "N", "Al", "N", "In", "N", "Al", "N", "Al", "N", "Al", "N", "Al", "N", "Al", "N", "Ga", "N", "Ga", "N", "Ga", "N", "Ga", "N", "Ga", "N", "Ga", "N", "Ga", "N", "Ga", "N", "Ga", "N", "Ga", "N", "Ga", "N", "Ga", "N", "Ga", "N", "Ga", "N", "Ga", "N", "Al", "N", "Ga", "N", "Ga", "N", "Ga", "N", "Ga", "N", "Ga", "N", "Ga", "N", "Ga", "N"], "positions_A": [[0.0, 1.828, 1.243], [-0.0, 1.706, 3.35], [1.598, 0.911, 3.828], [1.726, 0.862, 0.585], [-0.0, 1.811, 6.341], [-0.0, 1.824, 8.246], [1.617, 0.914, 8.77], [1.602, 0.903, 5.733], [-1.602, 4.621, 1.215], [-1.719, 4.687, 3.104], [-0.0, 3.728, 3.83], [-0.0, 3.831, 0.629], [-1.614, 4.594, 6.351], [-1.617, 4.594, 8.223], [-0.0, 3.699, 8.757], [-0.0, 3.676, 5.944], [3.182, 1.834, 1.248], [3.182, 1.841, 3.19], [4.766, 0.911, 3.828], [4.638, 0.862, 0.585], [3.182, 1.844, 6.29], [3.182, 1.854, 8.173], [4.747, 0.914, 8.77], [4.762, 0.903, 5.733], [1.601, 4.621, 1.215], [1.719, 4.687, 3.104], [3.182, 3.699, 3.758], [3.182, 3.673, 0.666], [1.614, 4.594, 6.351], [1.617, 4.594, 8.223], [3.182, 3.667, 8.812], [3.182, 3.68, 5.678], [0.0, 1.827, 11.287], [0.0, 1.699, 13.389], [1.596, 0.906, 13.877], [1.731, 0.859, 10.632], [-1.597, 4.616, 11.265], [-1.715, 4.678, 13.157], [0.0, 3.717, 13.894], [-0.0, 3.827, 10.652], [3.182, 1.826, 11.308], [3.182, 1.834, 13.245], [4.768, 0.906, 13.877], [4.633, 0.859, 10.633], [1.596, 4.616, 11.265], [1.715, 4.678, 13.157], [3.182, 3.691, 13.802], [3.182, 3.664, 10.71], [0.0, 1.798, 16.428], [0.0, 1.804, 18.329], [1.588, 0.913, 19.006], [1.568, 0.917, 15.784], [0.0, 1.832, 21.581], [0.0, 1.836, 23.532], [1.585, 0.918, 24.172], [1.592, 0.914, 20.958], [-1.614, 4.589, 16.46], [-1.606, 4.584, 18.404], [0.0, 3.648, 18.973], [0.0, 3.628, 16.004], [-1.584, 4.586, 21.58], [-1.585, 4.593, 23.538], [0.0, 3.668, 24.172], [0.0, 3.662, 20.938], [3.182, 1.832, 16.405], [3.182, 1.83, 18.369], [4.776, 0.913, 19.006], [4.796, 0.917, 15.784], [3.182, 1.826, 21.594], [3.182, 1.829, 23.548], [4.779, 0.918, 24.172], [4.772, 0.914, 20.958], [1.614, 4.589, 16.46], [1.606, 4.584, 18.404], [3.182, 3.657, 19.029], [3.182, 3.67, 15.724], [1.584, 4.586, 21.58], [1.585, 4.593, 23.538], [3.182, 3.675, 24.147], [3.182, 3.663, 20.978], [-0.0, 1.842, 26.745], [-0.0, 1.848, 28.658], [1.609, 0.923, 29.28], [1.551, 0.942, 26.133], [-1.594, 4.593, 26.726], [-1.598, 4.594, 28.675], [-0.0, 3.698, 29.302], [-0.0, 3.634, 26.133], [3.182, 1.845, 26.714], [3.182, 1.856, 28.655], [4.755, 0.923, 29.28], [4.813, 0.942, 26.133], [1.594, 4.593, 26.726], [1.598, 4.594, 28.675], [3.182, 3.675, 29.322], [3.182, 3.68, 26.093]]}, "run_times": ["r²SCAN+rVV10 relaxation of a strained layer in VASP, 2 runs (32 atoms): 1,335 to 1,568 s each on 16 vCPUs (AMD EPYC, Intel Xeon).", "r²SCAN and HSE06 levels of a strained layer in VASP, 2 runs (32 atoms): 1,230 to 3,605 s each on 16 vCPUs (AMD EPYC).", "r²SCAN levels of a strained layer, without and with spin–orbit coupling, in VASP, 2 runs (32 atoms): 554 to 864 s each on 16 vCPUs (AMD EPYC, Intel Xeon).", "r²SCAN relaxation of the superlattice in VASP, 2 runs (96 atoms): 1,876 to 3,534 s each on 60 vCPUs (AMD EPYC)."]}